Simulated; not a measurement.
{"formula": "Ag2InSbS4", "space_group": "Pmn2_1", "property": "band gap", "method": {"name": "HSE06, without phonons or spin–orbit coupling, but for the values that name the coupling", "program": "dft", "known_error": "In our tests on 80 compounds of Cu or Ag, HSE06 missed the measured gap by 0.35 eV on average, and was usually too narrow."}, "notes": ["HSE06's band edges were sought on its k-mesh, at points where the ground state's bands lie at or near their edges, and where its own levels pointed to a narrower gap. So a place that symmetry doesn't fix is usually taken from those bands, and is only rough.", "The change that spin–orbit coupling makes to the gap is from HSE06 made self-consistent with it.", "Coordinates of k are in the reciprocal axes of the conventional cell."], "structure": {"cell": {"a": 9.41, "b": 6.481, "c": 6.256}, "sites": [["Ag", "4b", 0.2433, 0.1893, 0], ["In", "2a", 0, 0.3536, 0.4957], ["Sb", "2a", 0, 0.7341, 0.0232], ["S", "2a", 0, 0.3559, 0.0919], ["S", "2a", 0, 0.7183, 0.625], ["S", "4b", 0.2269, 0.1987, 0.5927]], "relaxed_in": "r²SCAN+rVV10", "starting_structure": "a calculated one from the Alexandria database"}, "values": {"band_gap_eV": 2.0, "gap_type": "indirect", "valence_top_at": "zone-boundary point k = (0, 0.5, 0)", "conduction_bottom_at": "near k = (0, 0.5, 0.43)", "least_direct_gap_eV": 2.24, "least_direct_gap_at": "near k = (0, 0.48, 0.41)", "band_gap_with_spin_orbit_eV": 1.98, "least_direct_gap_with_spin_orbit_eV": 2.21}, "ground_state": {"method": "r²SCAN+rVV10", "program": "dft", "energy_above_hull_meV_per_atom": 71, "band_gap_eV": 1.37, "band_gap_with_spin_orbit_eV": 1.35, "magnetic_order": "none"}, "run_times": {"this_property": ["HSE06 single point with band energies, 2 runs (16 atoms): 19 s (12 k-points, bands at 2 k-points) and 69 s (54 k-points, bands at 12 k-points) on 16 vCPUs (AMD EPYC).", "HSE06+SOC single point with band energies (16 atoms, 12 k-points, bands at 2 k-points): 89 s on 32 vCPUs (AMD EPYC).", "Together these used 71 vCPU-minutes."]}}